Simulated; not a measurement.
{"formula": "C2H2O4·2H2O", "space_group": "P2_1/c", "property": "effective masses", "method": {"name": "r²SCAN+rVV10 without spin–orbit coupling or phonons, as the bare bands' conductivity masses, averaged over each edge's carriers at 300 K", "program": "The DFT code and BoltzTraP2 26.3.1"}, "notes": ["A carrier's mass is the harmonic mean over directions.", "The distance to the next band is the least at one k-point, among the states within 0.1 eV of the edge.", "Values are capped at 50 mₑ. A heavier mass is only rough, and the interpolation's noise can make it far too light.", "Coordinates of k are in the reciprocal axes of the conventional cell.", "The remaining notes are on the crystal's structure and ground state.", "In a crystal of molecules, the gap in r²SCAN+rVV10 was typically 35 to 45% narrower than by G₀W₀ in our tests."], "values": {"electron_mass_mₑ": 4.0, "electron_masses_by_direction_mₑ": {"along b": 2.1, "along a": 3.7, "normal to the ab plane": "over 50"}, "electron_density_of_states_mass_mₑ": 8.1, "effective_density_of_conduction_states_at_300_K_per_cm3": 5.8e+20, "conduction_bottom_at": "zone-boundary point k = (0.5, 0.5, −0.5)", "distance_to_the_next_conduction_band_eV": 0.0, "hole_mass_mₑ": 8.2, "hole_masses_by_direction_mₑ": {"at 16° from [10−1]": 3.2, "along b": 25, "at 19° from [101]": "over 50"}, "hole_density_of_states_mass_mₑ": 16, "effective_density_of_valence_states_at_300_K_per_cm3": 1.6e+21, "valence_top_at": "near k = (0.3, 0.01, −0.4)", "distance_to_the_next_valence_band_eV": 0.0}, "structure": {"cell": {"a": 5.067, "b": 4.845, "c": 9.57, "beta": 102.87}, "sites": [["C", "4e", 0.0977, 0.016, 0.4497], ["H", "4e", 0.1919, 0.6449, 0.7822], ["H", "4e", 0.2978, 0.0418, 0.1019], ["H", "4e", 0.497, 0.2024, 0.8494], ["O", "4e", 0.0638, 0.6728, 0.8519], ["O", "4e", 0.2633, 0.2036, 0.4653], ["O", "4e", 0.3451, 0.6096, 0.6707]], "relaxed_in": "r²SCAN+rVV10", "starting_structure": "a calculated one from the Materials Project"}, "ground_state": {"method": "r²SCAN+rVV10", "program": "dft", "energy_above_hull_meV_per_atom": 47, "magnetic_order": "none"}, "notes_on_the_results": {"notes": ["Electrons, whose edge lies at the zone-boundary point k = (0.5, 0.5, −0.5): 2.11 mₑ along b, 3.70 along a and 170 normal to the ab plane, with a harmonic mean of 4.00. Their density-of-states mass, with all bands and valleys, is 8.12 mₑ. Two bands meet at the edge, to within 5 meV.", "Holes, whose edge lies at a point near k = (0.3, 0.01, −0.4): 3.17 mₑ at 16° from [10−1], 25.0 along b and 93 at 19° from [101], with a harmonic mean of 8.20. Their density-of-states mass, with all bands and valleys, is 16.3 mₑ. At the edge's own wavevector, the next band lies 0.13 eV lower. Among the states within 0.1 eV of the edge, that vertical distance falls to zero."], "on_the_method": {"known_error": "We have no test on crystals of molecules or on bands as narrow as its electrons' and holes', whose masses depend strongly on the functional, and whose real carriers often hop as small polarons."}}, "run_times": {"this_property": ["r²SCAN+rVV10 single point with band energies, 5 runs (28 atoms, 48 k-points): from 8 s (bands at 260 k-points) to 17 s (bands at 320 k-points) on 16 vCPUs (Intel Xeon), summing to 63 s.", "r²SCAN+rVV10 single point with band energies (28 atoms, 48 k-points, bands at 2 k-points): 7 s on 4 vCPUs (Intel Xeon).", "BoltzTraP2, band interpolation and Boltzmann transport (28 atoms, 4 bands, 583 irreducible k-points): 6 s on 4 vCPUs (Intel Xeon).", "Together these used 18 vCPU-minutes."]}}